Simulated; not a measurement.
{"formula": "La2Ru12Si7", "space_group": "P-6", "property": "Mössbauer parameters", "of": {"nucleus": "99Ru"}, "method": {"name": "r²SCAN", "program": "dft", "known_error": "In our tests its isomer shifts missed 11 measured ones by 0.06 mm/s on average, of a range of 1.9."}, "notes": ["The parameters are for atoms at rest. Velocities are for the γ ray of 89.4 keV. The coupling is eQVzz, for the excited level's tabulated quadrupole moment Q of +231 mb (Stone, IAEA, INDC(NDS)-0833, 2021). A site's number counts its element's sites in the structure's order.", "The isomer shift is against Ru metal, from the density at the nucleus by a straight line that is fitted to the measured shifts of 11 sites. Four of those are complex ions, which we calculated in salts of our own choice. We haven't compared this nucleus's calculated couplings with measured ones."], "values": {"sites": {"Ru1": {"isomer_shift_mm_per_s": -0.25, "quadrupole_coupling_mm_per_s": 0.47, "Vzz_1e21_V_per_m2": 6.03, "asymmetry": 0.35, "Vzz_axis": "at right angles to c"}, "Ru2": {"isomer_shift_mm_per_s": -0.16, "quadrupole_coupling_mm_per_s": 0.34, "Vzz_1e21_V_per_m2": 4.38, "asymmetry": 0.76, "Vzz_axis": "at right angles to c"}, "Ru3": {"isomer_shift_mm_per_s": -0.28, "quadrupole_coupling_mm_per_s": 0.54, "Vzz_1e21_V_per_m2": 7.01, "asymmetry": 0.72, "Vzz_axis": "at right angles to c"}, "Ru4": {"isomer_shift_mm_per_s": -0.5, "quadrupole_coupling_mm_per_s": -0.56, "Vzz_1e21_V_per_m2": -7.22, "asymmetry": 0.78, "Vzz_axis": "at right angles to c"}}, "mean_isomer_shift_mm_per_s": -0.29}, "structure": {"cell": {"a": 9.621, "c": 3.971}, "sites": [["La", "1a", 0, 0, 0], ["La", "1d", "1/3", "2/3", 0.5], ["Ru", "3j", 0.098, 0.3953, 0], ["Ru", "3j", 0.3941, 0.2052, 0], ["Ru", "3k", 0.0479, 0.7649, 0.5], ["Ru", "3k", 0.5614, 0.1277, 0.5], ["Si", "1e", "2/3", "1/3", 0], ["Si", "3j", 0.0632, 0.6271, 0], ["Si", "3k", 0.2778, 0.0398, 0.5]], "relaxed_in": "r²SCAN", "starting_structure": "a calculated one from the Alexandria database"}, "ground_state": {"method": "r²SCAN", "program": "dft", "energy_above_hull_meV_per_atom": 63, "magnetic_order": "none"}, "notes_on_the_results": {"notes": ["By Löwdin's projections, Ru1's d orbitals hold 7.45 electrons, and dxy + dx²−y² − (dxz + dyz)/2 − dz² is +0.07, with z along the axis of Vzz; Ru3's d orbitals hold 7.44 electrons, and dxy + dx²−y² − (dxz + dyz)/2 − dz² is −0.10, with z along the axis of Vzz; Ru4's d orbitals hold 7.35 electrons, and dxy + dx²−y² − (dxz + dyz)/2 − dz² is −0.04, with z along the axis of Vzz. These counts move charge from anions to cations, so they compare only between sites with like neighbours, and to about 0.03 electron. A positive imbalance makes Vzz more positive, but uneven p orbitals, which aren't counted, often outweigh it."]}, "run_times": {"this_property": ["r²SCAN single point with electric field gradients, 2 runs (21 atoms): 18 s (325 k-points) and 59 s (784 k-points) on 16 vCPUs.", "r²SCAN single point (21 atoms, 325 k-points): 33 s on 16 vCPUs (Intel Xeon).", "Together these used 29 vCPU-minutes."]}}